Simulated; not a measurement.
{"property": "capture of carriers at a defect's level", "host": "α-quartz SiO₂", "formula": "SiO2", "space_group": "P3_221", "defect": "S on a site of O next to an interstitial O", "symbol": "S_O–O_i", "level": "(-1/-2)", "method": "Every value is calculated by DFT, and not measured, in our plane-wave PAW DFT code. Each is under its method's name: the screened hybrid HSE06; DD-r²SCAN, which is r²SCAN with a share of 1/ε∞ = 0.417 of unscreened exact exchange; the middle-range hybrid HISS; or plain r²SCAN, whose gap is too narrow. The cell has 144 sites, on r²SCAN's lattice, with one mean-value k-point and smooth cutoffs centred on 510 eV (HSE06 and HISS) and 540 eV (DD-r²SCAN and r²SCAN). Each charge's start came from a search of many sites, shapes and spins in r²SCAN and HSE06, on an earlier build. HSE06 relaxed those starts. To find two states that a downhill path joins, one charge's structure is then given the other charge and relaxed. Each method relaxed both states at those spins, and followed each along the line through the minima, with closed shells kept unpolarised. Lower electronic states were searched for at both minima's structures, and not at the other points. The points take a looser SCF tolerance than the default, which moved a test's energy by under 0.2 meV. Where the carrier leaves its orbital on the defect, the difference of the two curves is extended as a straight line. Levels have Kumagai and Oba's correction (Phys. Rev. B 89, 195205), and count from that method's own band edges. The ions beyond the cell are added, as a second vibration that a point charge displaces, to the relaxation energies, Huang–Rhys factors, light, barriers and cross-sections. Cross-sections follow Alkauskas, Yan and Van de Walle (Phys. Rev. B 90, 075202), on each method's anharmonic curves. All take HSE06's electron–phonon coupling with the bands within 26 meV of the edge, uncorrected for the cell's charge, and a point charge's Sommerfeld factor at HSE06's harmonic mean mass. That analysis is by our own code. There is no spin–orbit coupling, dispersion term, vibrational entropy or narrowing of the gap by vibrations.", "lab_check": {"result": "This kind missed most of the marks that were set before it was compared with measurements. Only its levels passed. The figures are HSE06's, mostly for Si, Ge and GaN, and no gate oxide or silicon nitride was checked.", "levels": "Passed in HSE06 and DD-r²SCAN, and missed in the other two. 55 of 57 were found, and missed by 0.13 eV on average (10% of the gap), and by up to 0.67. DD-r²SCAN's missed by 0.13, HISS's by 0.18 and r²SCAN's by 0.28. Differences within a host missed by 0.14 eV, which is 90% of their mean size, though those over 0.2 eV had the right sign in 93% of pairs. The only three in oxides (Ga₂O₃ and ZnO) were all about 0.4 eV too shallow (34 to 71% of their depth). HSE06's gaps of GaN and AlN are 8% too narrow, and the other hybrids' 5 to 16% too wide. Oxides' gaps may be further off.", "relaxation_energies": "Missed. 20 were too large by 0.17 eV on average (53% of the measured mean), as an offset and not a factor, and the other hybrids' were larger still. In GaN about 0.07 eV of that comes from how the measured ones are defined. Changes within a host were good to 28%, and those over 0.1 eV had the right sign in 96% of pairs. Ten phonon energies were 37% too low, largely as they leave out the ions beyond the cell.", "light": "Missed. All 16 energies were too low, by 0.45 eV on average (17%; DD-r²SCAN's missed by 12% and HISS's by 11%) and by up to 1.3 in ZnO, though changes over 0.2 eV within a host all had the right sign. Ten widths in GaN were within 11% on average, but their order was unreliable.", "cross_sections": "Missed badly. 30 of 44 got a value. The 16 that release under three times their relaxation energy were off by a median factor of 10, and by up to 10⁵. The other 14 were off by a median factor of about 6,000, and by up to 10¹⁰ or more, nearly all too low, as were all 7 at attractive centres.", "barriers": "Missed. The cross-sections' own had a value for only 11, which missed by 0.02 eV on average, or as much as their size. Of the 16 classical barriers on the curves, 8 were under 0.1 eV, and the rest were 0.12 to 2.3 eV. So a high barrier or a small cross-section here doesn't show that the real capture is slow."}, "known_error": "A random sample, of 69 levels of 25 defects, was repeated in HSE06 in a cell about twice as large, at one k-point. In gaps over 2 eV the levels moved by 0.3% of the gap on average, the relaxation energies by 1.5% of their mean and the barriers by 5% of theirs. In narrower gaps those were 1.3%, 7% and 27%, the last mostly in a few cases. Cross-sections typically moved under twofold, but at worst by over 10⁵ (in Ge). By the later, fuller set of those repeats, about one in nine distances between the minima, and one in seven Huang–Rhys factors, moved by 10% or more. Searching 26 crossings in all coordinates changed their barriers by about 20% of their mean, and lowered 5 by over 0.1 eV. In a small cell, VASP's HSE06 repeated 172 sums of the two relaxation energies to 0.3% of their mean in the wider gaps, and to 0.5% in the narrower. In one more it ended in another electronic state, and was 55% higher. A barrier that rests on an extended curve is rough. Searching 61 defects again, with three times the random moves, found a lower state at 7 of their 183 stable charges (4%).", "definitions": "Q is the mass-weighted distance along the straight line from the higher charge's minimum (x = 0) to the lower's (x = 1). A charge's relaxation energy is its energy at the other's structure above its own minimum. Its phonon energy is from the cell's curvature along Q about that minimum, and its Huang–Rhys factor counts the phonons in its relaxation. A barrier on the curves is the least classical energy at which the two states meet, with the carrier at its band's edge. Tunnelling or a crossing off the line can make a real activation energy far lower, and a repulsive centre's field adds to it. Marcus's is (released − λ)²/4λ, for the mean relaxation energy λ, where the two are within twofold. A capture is inverted if it releases more than the final charge's relaxation energy. Light's energies are vertical ones, between the level and that band's edge. They're given where they lie in the gap and both charges keep the carrier on the defect, and don't show that it glows. A width is at half height, for a Gaussian. It takes one vibration along the line for all those in the cell, and so is narrower than they would give wherever soft and stiff ones both take part. A cross-section is for direct capture by many phonons alone, into one final structure, and is the coefficient over √(3kT/m), with the density-of-states mass. It leaves out capture through excited or hydrogen-like states, other vibrations, Auger capture and light, so a real one can be far larger. The carrier is taken to be in its band, though many oxides trap holes by themselves. A host's atom between the sites, with an empty site beside it, has sometimes just swung aside by about 1 Å, with its bonds whole. A small v is a vacancy.", "notes_with_values_in_HSE06_unless_they_name_another_method": ["Some of these results are doubtful; see the notes after them."], "band_gap_eV": {"HSE06": 7.82, "DD-r²SCAN": 10.58, "HISS": 8.97, "r²SCAN": 6.61}, "level_above_valence_band_eV": {"HSE06": 5.38, "DD-r²SCAN": 7.39, "HISS": 6.3, "r²SCAN": 4.56}, "distance_between_the_minima_u½Å": {"HSE06": 5.2, "DD-r²SCAN": 10.69, "HISS": 11.21, "r²SCAN": 5.09}, "longest_move_of_an_atom_Å": {"HSE06": 0.49, "DD-r²SCAN": 1.32, "HISS": 1.4, "r²SCAN": 0.48}, "part_of_each_relaxation_energy_from_ions_beyond_the_cell_eV": 0.33, "states": [{"charge": -1, "net_spin_μB": 1, "structure_in_HSE06": "One S lies between the sites, with 1 Si at 2.09 Å and 1 O at 2.39 Å. One O lies between the sites, with 2 Si at 1.59 to 1.78 Å. A 2-fold site of O is empty, 1.27 Å from the S and 1.14 Å from the O. Those two atoms are 2.39 Å apart.", "relaxation_energy_eV": {"HSE06": 1.63, "DD-r²SCAN": 1.9, "HISS": 1.85, "r²SCAN": 1.56}, "phonon_energy_meV": {"HSE06": 21, "DD-r²SCAN": 19, "HISS": 19, "r²SCAN": 22}, "Huang_Rhys_factor": {"HSE06": 63.0, "DD-r²SCAN": 86.0, "HISS": 82.0, "r²SCAN": 59.0}}, {"charge": -2, "net_spin_μB": 0, "structure_in_HSE06": "One S lies between the sites, with 2 Si at 2.12 to 2.24 Å and 2 O at 2.58 to 2.75 Å. One O lies between the sites, with 2 Si at 1.65 to 1.73 Å. A 2-fold site of O is empty, 1.02 Å from the S and 1.58 Å from the O. Those two atoms are 2.58 Å apart.", "relaxation_energy_eV": {"HSE06": 1.87, "DD-r²SCAN": 1.58, "HISS": 1.64, "r²SCAN": 1.77}, "phonon_energy_meV": {"HSE06": 34, "DD-r²SCAN": 30, "HISS": 30, "r²SCAN": 33}, "Huang_Rhys_factor": {"HSE06": 48.0, "DD-r²SCAN": 45.0, "HISS": 46.0, "r²SCAN": 46.0}}], "electron_capture": {"reaction": "S_O–O_i(-1) + e⁻ → S_O–O_i(-2)", "centre": "repulsive", "energy_released_eV": {"HSE06": 2.45, "DD-r²SCAN": 3.19, "HISS": 2.68, "r²SCAN": 2.05}, "barrier_on_the_curves_eV": {"DD-r²SCAN": "not found, as the level stops moving", "HISS": "not found, as the level stops moving", "r²SCAN": 0.02}, "Marcus's_barrier_eV": {"HSE06": 0.07, "DD-r²SCAN": 0.3, "HISS": 0.12, "r²SCAN": 0.02}, "emitted_light_eV": {"HSE06": 0.58, "DD-r²SCAN": 1.62, "HISS": 1.04, "r²SCAN": 0.28}, "absorbed_light_that_frees_the_carrier_eV": {"HSE06": 4.08, "DD-r²SCAN": 5.09, "HISS": 4.53, "r²SCAN": 3.61}, "doubts_on_the_cross_section": "In HSE06 the curves cross close to the minimum at which the coupling was taken, where a coupling that is linear in the move vanishes, so the cross-section may be off tenfold or more, mostly by being too small. A point charge overstates the repulsion of so heavy or weakly screened a carrier.", "direct_multiphonon_cross_section_at_300_K_cm²": {"HSE06": 1.4e-21}, "in_HSE06": {"coupling_eV_per_u½Å": 0.025, "coupling_taken_at": "S_O–O_i(-1)", "Sommerfeld_factor_at_300_K": 3.5e-05, "coefficient_at_300_K_cm³_per_s": 2.3e-14, "cross_section_cm²": {"150 K": 2.7e-23, "450 K": 1.1e-20}, "its_activation_energy_near_300_K_eV": 0.14}}, "hole_capture": {"reaction": "S_O–O_i(-2) + h⁺ → S_O–O_i(-1)", "centre": "attractive", "energy_released_eV": {"HSE06": 5.38, "DD-r²SCAN": 7.39, "HISS": 6.3, "r²SCAN": 4.56}, "barrier_rests_on_an_extended_curve_in": "HSE06 and DD-r²SCAN", "barrier_on_the_curves_eV": {"HSE06": "over 2.5", "DD-r²SCAN": "over 2.5", "HISS": "over 2.5", "r²SCAN": "not found, as too few points count"}, "Marcus's_barrier_eV": {"HSE06": 1.88, "DD-r²SCAN": "over 2.5", "HISS": "over 2.5", "r²SCAN": 1.25}, "emitted_light_eV": {"HSE06": 3.74, "DD-r²SCAN": 5.49, "HISS": 4.45, "r²SCAN": 3.0}, "its_width_at_0_K_eV": {"HISS": 0.51}, "absorbed_light_that_frees_the_carrier_eV": {"HSE06": 7.24, "DD-r²SCAN": 8.96, "HISS": 7.94, "r²SCAN": 6.33}, "doubts_on_the_cross_section": "In HSE06 the capture releases over three times its relaxation energy, where one vibration gives far too little, and other routes usually take over. An attractive centre often captures much faster through its hydrogen-like states.", "direct_multiphonon_cross_section_at_300_K_cm²": {"HSE06": "under 1e-24"}, "in_HSE06": {"coupling_eV_per_u½Å": 0.029, "coupling_taken_at": "S_O–O_i(-1)", "Sommerfeld_factor_at_300_K": 130.0}}, "agreement_between_methods": {"the_level_lies": {"in the gap's upper half": "HSE06, DD-r²SCAN, HISS and r²SCAN"}, "the_electron's_capture_is": {"inverted": "HSE06, DD-r²SCAN, HISS and r²SCAN"}, "the_hole's_capture_is": {"inverted": "HSE06, DD-r²SCAN, HISS and r²SCAN"}, "range_of_λ_among_the_hybrids_as_percent_of_its_mean": 1}, "atoms_in_HSE06": {"orbital_that_takes_the_carrier": "By Löwdin's projections at x = 0.4 and one k-point, which can make like atoms differ, it has 70% on S1 (mostly p) and 18% on O1 (mostly p), and 0% on the half of the atoms that is furthest from the defect.", "bonds_and_near_distances_that_change_most_Å_from_-1_to_-2": ["Si1–S1 2.901 → 2.243", "S1–O1 2.39 → 2.58", "Si1–O2 1.627 → 1.726", "Si1–O3 1.635 → 1.711", "Si1–O1 1.587 → 1.655", "O4–Si1 1.622 → 1.676", "O5–Si2 1.708 → 1.759"], "columns": "atom | place at x = 0, in Å from the defect's middle | move to x = 1, in Å | moments at x = 0 and 1, in μB | Bader charges likewise", "nearest_atoms": ["S1 | -1.00 -0.57 -0.39 | 0.02 0.40 0.27 | 0.69 0.00 | -0.81 -1.42", "O1 | 1.01 0.48 0.38 | 0.42 0.03 0.14 | 0.17 0.00 | -1.58 -1.66", "Si1 | 0.18 1.43 1.35 | -0.05 -0.16 -0.14 | 0.02 0.00 | 3.33 3.26", "Si2 | 1.02 -1.05 -0.53 | -0.03 0.17 0.11 | 0.02 0.00 | 3.28 3.25", "O2 | 1.35 1.96 2.35 | -0.13 0.02 -0.01 | 0.00 0.00 | -1.67 -1.66", "O3 | -0.97 0.79 2.32 | 0.03 0.08 0.17 | 0.01 0.00 | -1.68 -1.68", "O4 | -0.50 2.67 0.56 | 0.04 0.01 -0.02 | 0.00 0.00 | -1.68 -1.68", "O5 | 0.65 -2.55 -1.25 | -0.31 0.22 0.09 | 0.01 0.00 | -1.68 -1.68"]}, "curves_in_HSE06": {"columns": "x | Q in u½Å | the cell's energy in eV above its own minimum, of S_O–O_i(-1) | of S_O–O_i(-2). Brackets mark a point that the curve leaves out, as one charge's electrons are changing their state there or before it, and a dash one that wasn't obtained.", "points": ["-1.16 | -6.02 | 2.611 | 5.229", "-0.88 | -4.56 | 1.418 | 3.892", "-0.60 | -3.12 | 0.626 | 2.909", "-0.32 | -1.67 | 0.165 | 2.175", "0.00 | 0.00 | 0.000 | 1.533", "0.20 | 1.04 | 0.056 | 1.164", "0.40 | 2.08 | 0.216 | 0.787", "0.60 | 3.12 | 0.476 | 0.420", "0.80 | 4.16 | 0.846 | 0.125", "1.00 | 5.20 | (1.299) | 0.000", "1.22 | 6.36 | (2.014) | 0.212", "1.36 | 7.09 | (2.718) | 0.632", "1.52 | 7.90 | (3.794) | 1.437", "1.67 | 8.68 | (5.194) | 2.643"]}, "host_crystal": {"primitive_cell_Å": ["4.9192 0.0000 0.0000", "-2.4596 4.2602 0.0000", "0.0000 0.0000 5.4160"], "supercell_matrix": [[-2, 1, 0], [-2, -3, 0], [2, 1, 2]], "nearest_image_Å": 13, "means_over_directions_in_r²SCAN": {"optical_permittivity": 2.4, "static_permittivity": 4.5, "mean_longitudinal_optical_phonon_meV": 124}, "masses_of_one_band_and_valley_in_HSE06": {"electron": {"density_of_states": 0.49, "harmonic_mean": 0.49}, "hole": {"density_of_states": 4.2, "harmonic_mean": 3.0}}}, "notes_on_the_results": {"notes_with_values_in_HSE06_unless_they_name_another_method": ["In S_O–O_i(-1), S has left its site.", "S_O–O_i(-1) is never the lowest charge (a negative U), by at least 0.26 eV: 0 and -2 are equal at 5.24 eV from the valence band's edge.", "This S_O–O_i(-2) lies 0.39 eV above the lowest that was found at that charge, and so is metastable. The level between the two charges' lowest states is at 4.98 eV from the valence band's edge.", "In S_O–O_i(-2), S has left its site.", "In HSE06, DD-r²SCAN and r²SCAN the carrier changes its orbital on the defect between the minima. The curves keep to one orbital, so barriers beyond that change are less sure.", "In DD-r²SCAN and HISS an atom ended over 0.25 Å from its start, so the values are for another structure than HSE06's.", "In DD-r²SCAN and HISS the level stops moving along the line before it reaches the conduction band. An excited state, which an extended curve may follow, or other motions could still take it there, so this doesn't show that electrons are captured slowly.", "In DD-r²SCAN and HISS an atom moves by over 0.6 Å, so one straight vibration describes the change only roughly.", "A level that involves a strongly relaxed state can depend on the cell. "]}, "run_times": ["HSE06 relaxation and search for lower electronic states in our DFT code, 4 runs (145 atoms): 18 to 33 s each on one H100.", "HSE06 in our DFT code: both charges' relaxations, the points of both curves, and the searches for lower electronic states (145 atoms): 136 s on one H100.", "HSE06 relaxation of the perfect supercell, and band edges in the primitive cell, in our DFT code (144 atoms): 15 s on one H200.", "HSE06 electron–phonon couplings with the band edges in our DFT code (145 atoms): 121 s on one H100.", "DD-r²SCAN in our DFT code: both charges' relaxations, the points of both curves, and the searches for lower electronic states (145 atoms): 302 s on one H100.", "DD-r²SCAN relaxation of the perfect supercell, and band edges in the primitive cell, in our DFT code (144 atoms): 14 s on one H200.", "HISS in our DFT code: both charges' relaxations, the points of both curves, and the searches for lower electronic states (145 atoms): 425 s on one H100.", "HISS relaxation of the perfect supercell, and band edges in the primitive cell, in our DFT code (144 atoms): 24 s on one H200.", "r²SCAN in our DFT code: both charges' relaxations, the points of both curves, and the searches for lower electronic states (145 atoms): 598 s on 32 vCPUs (AMD EPYC 9755).", "r²SCAN relaxation of the perfect supercell, and band edges in the primitive cell, in our DFT code (144 atoms): 10 s on 32 vCPUs (AMD EPYC)."]}